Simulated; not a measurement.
{"formula": "Mg2Pd9Sn", "space_group": "P4/mmm", "property": "electric field gradients and quadrupole couplings", "method": {"name": "r²SCAN", "program": "our DFT code", "known_error": "In our tests on 74 crystals, 83 quadrupole couplings of various elements lay typically 10% from the measured ones, and within 25% four times in five, though small ones can be far off."}, "notes": ["The gradients are for atoms at rest. Vzz is the tensor's principal value of largest size. A coupling is the size of eQVzz/h, for the isotope's tabulated quadrupole moment Q (Stone, IAEA, INDC(NDS)-0833, 2021). A site's number counts its element's sites in the structure's order.", "Spin–orbit coupling is left out, which can move the gradients at and beside Sn. In our tests it moved some heavy elements' by next to nothing, and Bi's in Bi₂Se₃ by over half."], "caution": "Some of these results are doubtful; see the notes after them.", "values": {"sites": {"Mg": {"Vzz_1e21_V_per_m2": 0.08, "asymmetry": 0.0, "Vzz_axis": "along c", "isotope": "25Mg", "quadrupole_coupling_size_MHz": 0.366, "highest_NQR_line_MHz": 0.11}, "Pd1": {"Vzz_1e21_V_per_m2": -5.11, "asymmetry": 0.0, "isotope": "105Pd", "quadrupole_coupling_size_MHz": 81.5, "highest_NQR_line_MHz": 24.5}, "Pd2": {"Vzz_1e21_V_per_m2": -3.83, "asymmetry": 0.02, "isotope": "105Pd", "quadrupole_coupling_size_MHz": 61.2, "highest_NQR_line_MHz": 18.3}, "Pd3": {"Vzz_1e21_V_per_m2": -2.94, "asymmetry": 0.0, "isotope": "105Pd", "quadrupole_coupling_size_MHz": 47.0, "highest_NQR_line_MHz": 14.1}, "Pd4": {"Vzz_1e21_V_per_m2": -5.0, "asymmetry": 0.25, "isotope": "105Pd", "quadrupole_coupling_size_MHz": 79.8, "highest_NQR_line_MHz": 23.7}, "Sn": {"Vzz_1e21_V_per_m2": -1.13, "asymmetry": 0.0}}}, "structure": {"cell": {"a": 3.975, "c": 11.756}, "sites": [["Mg", "2g", 0, 0, 0.3357], ["Pd", "1c", 0.5, 0.5, 0], ["Pd", "2e", 0, 0.5, 0.5], ["Pd", "2h", 0.5, 0.5, 0.3353], ["Pd", "4i", 0, 0.5, 0.1692], ["Sn", "1a", 0, 0, 0]], "relaxed_in": "r²SCAN", "starting_structure": "a calculated one from the Alexandria database"}, "ground_state": {"method": "r²SCAN", "program": "our DFT code", "energy_above_hull_meV_per_atom": 15, "magnetic_order": "none"}, "notes_on_the_results": {"notes": ["The gradient at Pd1, Pd2, Pd3 and Pd4 is what is left of large parts that cancel. In our repeats of gradients over 0.3 × 10²¹ V/m² that passed our other checks, our DFT code's and VASP's sizes differed by over a quarter at 3 of 36 sites of Pd and 12 of 55 of Pt.", "At Pd1, Pd2, Pd3, Pd4 and Sn, a coarser mesh of k-points may change the gradient by up to a quarter, or by 0.04 × 10²¹ V/m² where it is small."]}, "run_times": {"this_property": ["Our DFT code, r²SCAN single point with electric field gradients (12 atoms, 1,014 k-points): 15 s on 16 vCPUs (AMD EPYC).", "Our DFT code, r²SCAN single point with electric field gradients (12 atoms, 486 k-points): 55 s on 4 vCPUs (Intel Xeon).", "Together these used 7.7 vCPU-minutes."]}}